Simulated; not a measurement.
{"material": "A free film of polar orthorhombic (Pca2₁) HfO2 with (111) faces, 4 layers of cations thick, at its crystal's own lattice, with 4 × (H2O taken up) on each face of the cell, with 1 × (H⁺ taken off on the polarisation's positive face and H⁺ added on its negative one) in the cell", "series": ["A free film of polar orthorhombic (Pca2₁) HfO2 with (111) faces, at its crystal's own lattice, with 4 × (H2O taken up) on each face of the cell, with 1 × (H⁺ taken off on the polarisation's positive face and H⁺ added on its negative one) in the cell. What changes is the thickness.", "A free film of a compound in the phase polar orthorhombic (Pca2₁) with (111) faces, 4 layers of cations thick, at its crystal's own lattice, with 4 × (H2O taken up) on each face of the cell, with 1 × (H⁺ taken off on the polarisation's positive face and H⁺ added on its negative one) in the cell. What changes is the compound."], "method": "Plane-wave PAW DFT in VASP 6.6.1, with static nuclei and a 600 eV cutoff, on a neutral periodic film of Hf16O40H16 with 14 Å of vacuum and a dipole correction. It was cut from the crystal's r²SCAN+rVV10 structure (indexed on a cell of 5.225, 5.015 and 5.038 Å at 90.0°, 90.0° and 90.0°), with a face of 7.108 × 7.242 Å at 60.8°. Energies are on a 1×2 k-mesh that is shifted off Γ. Levels are on a 2×2 one with Γ, which can miss a band's edge, and so are HSE06's energies, as differences from r²SCAN+rVV10's. One-shot HSE06 is HSE06's energy and levels on r²SCAN+rVV10's orbitals, without self-consistency. There is no vibrational energy, substrate or electrode. The learned potential PET-MAD, with an electrostatic term of ours, relaxed 1467 arrangements of a face on 1 cut of the crystal, with the inside held, and then 48 whole films. It also relaxed 6 starts made from the forms that like films take at another thickness or strain, in a smaller cell or in a like compound. With steps from PET-MAD, r²SCAN+rVV10 relaxed 4 structures, and this is the lowest that keeps the phase. The others ended +0.01, +0.08 and +0.12 eV from it. No larger cell was searched, and no other phase unless this film or a like one fell into it. Every atom was free, with no symmetry. The other functionals' values are single points on that structure and on its crystal's. By our own marks, a film keeps its phase if at most a twentieth of its middle layers' bonds break, as few are new, and as vectors they lie within 0.35 Å of the crystal's on average. A bond that moves by over 1.2 Å counts as broken.", "known_errors": ["We have no measured energy for this sort of ending.", "The crystals' ionisation energies in HSE06, one-shot or self-consistent, against 9 from photoemission on oxides and GaN: 7% off on average (our mark is 10%), and 3 are too large in size; the changes between them are 71% off (mark 50%), and 24 of 27 go the right way. This missed our marks.", "A search with twice the effort, from another seed, found a lower form, by over 0.02 J/m², in 3 of 34 films with an ending or moved ions that keep their phase. The largest gain was 0.09 J/m², or 8% of their mean surface energy.", "The records give the forms so found, but a film with no such start may have missed as much.", "With hydrogen on the faces, the levels depend on which of several nearly tied arrangements is lowest. In 33 of our first 94 watered films with several forms, those within 0.1 eV of each other differed by over 0.5 eV in the vacuum's step, and by up to 1.9 eV, or 30% of an ionisation energy.", "In PBEsol, Quantum ESPRESSO's energies for each area differ from VASP's by 1.1% on average, in 82 of our bare films.", "On average over the 348 of our bare HfO2 films that had both, one-shot HSE06 differs from self-consistent HSE06 by 0.3% in the energy for each area, +0.05 eV (+0.6%) in the ionisation energy and +0.13 eV (+2.5%) in the gap.", "Another code, our DFT code, with its own PAW files, puts the polar, antipolar and tetragonal crystals' r²SCAN+rVV10 energies over the monoclinic's within 2.1 meV per cation of VASP's, and within 3.5%."], "doubts": ["Some of these results are doubtful; see the notes after them."], "thickness_at_the_crystal's_density_nm": 1.18, "r²SCAN+rVV10_phase": "Of the 81 bonds that its middle has as cut, it has broken 0, and it has made 0 new. As vectors they lie 0.06 Å from the crystal's. The coordination there is 6.8. So it keeps its phase.", "energies": {"about": "The film's energy over that of its crystal and the gases, for the area of its two faces, so it's their mean. The cell takes up 8 H2O, as free molecules at 0 K.", "surface_energy_J_per_m2": {"r²SCAN+rVV10": -0.295, "r²SCAN": -0.324, "PBEsol": -0.397, "LDA": -0.744, "one-shot HSE06": -0.185}, "the_compound's_usual_phase": "monoclinic (P2₁/c)", "the_film's_energy_over_that_phase's_crystal_and_the_gases_meV_per_cation": {"r²SCAN+rVV10": -58.6, "r²SCAN": -51.8, "PBEsol": -79.0, "LDA": -212.3, "one-shot HSE06": 6.9}, "its_own_crystal's_part_of_that_meV_per_cation": {"r²SCAN+rVV10": 44.8, "r²SCAN": 61.7, "PBEsol": 60.0, "LDA": 48.6, "one-shot HSE06": 71.9}, "coverage": "8.91 × (H2O taken up) per nm²", "energy_of_the_change_from_the_bare_film_eV": {"for": "the whole cell", "r²SCAN+rVV10": -11.315, "r²SCAN": -10.032, "PBEsol": -9.995, "LDA": -13.327, "one-shot HSE06": -8.466, "methods_agree_on_the_sign": "yes"}}, "r²SCAN+rVV10_stress": {"about": "The film's stress beyond its crystal's, as the mean of its two faces. It's positive where a face would shrink, and x is along the cell's first axis.", "surface_stress_N_per_m": {"xx": -0.08, "yy": 0.3, "xy": -0.35}}, "r²SCAN+rVV10_polarisation": {"the_crystal's_bound_charge_by_formal_charges": "0.91 e on each face of the cell (33 μC/cm²), positive on the bottom", "opposite_charge_of_the_moved_ions_e": 1, "cations'_mean_shift_against_the_anions_along_x_y_and_the_normal_A": {"in_the_crystal": [0.204, -0.114, -0.168], "in_the_film's_middle": [0.206, -0.115, -0.18]}, "about_that_shift": "The film's is the crystal's, plus the mean change in each middle cation's offset from the centre of the 8 anions that are its nearest in the unstrained crystal.", "that_shift_in_the_middle_along_the_crystal's_as_percent_of_it": 103}, "levels_eV": {"the_top's_vacuum_over_the_bottom's": {"r²SCAN+rVV10": -0.85, "r²SCAN": -0.85, "PBEsol": -0.8, "LDA": -0.79}, "about_the_edges": "Against the vacuum beside each face. The film's own edges are its last filled and first empty levels, wherever in the film they lie. The crystal's edges are those of the bulk, placed by the mean potential at the middle layers' cations, so they leave out surface states and confinement.", "the_film's_own_edges": {"r²SCAN+rVV10": {"top": {"ionisation_energy": 5.34, "electron_affinity": 0.49}, "bottom": {"ionisation_energy": 6.19, "electron_affinity": 1.34}, "gap": 4.86}, "one-shot HSE06": {"top": {"ionisation_energy": 6.11, "electron_affinity": 0.55}, "bottom": {"ionisation_energy": 6.96, "electron_affinity": 1.4}, "gap": 5.56}}, "the_crystal's_edges": {"r²SCAN+rVV10": {"top": {"ionisation_energy": 5.28, "electron_affinity": 0.3}, "bottom": {"ionisation_energy": 6.13, "electron_affinity": 1.15}, "gap": 4.98}, "one-shot HSE06": {"top": {"ionisation_energy": 6.03, "electron_affinity": -0.2}, "bottom": {"ionisation_energy": 6.88, "electron_affinity": 0.65}, "gap": 6.23}}, "change_in_the_crystal's_ionisation_energy_from_the_bare_film_as_the_faces'_mean": {"r²SCAN+rVV10": -1.7, "one-shot HSE06": -1.7, "methods_agree_on_the_sign": "yes"}}, "r²SCAN+rVV10_structure": {"about": "Coordinations are Hoppe's effective ones, with their weighted bond lengths. An anion's charge is Bader's, with its hydrogens'. A face's anions are those down to 1.2 Å under its outer layer of cations.", "space_group_within_0.05_A": "P1", "its_cut_leaves_two_like_faces": false, "the_crystal": {"coordination": 6.8, "bond_A": 2.131, "bader_charge_e": 2.67, "anions": ["4 O on 3 cations at 2.10 Å, -1.32 e", "4 O on 4 cations at 2.17 Å, -1.34 e"]}, "layers_of_cations_from_the_top": {"coordination": [6.7, 6.8, 6.8, 6.8], "bond_A": [2.131, 2.13, 2.131, 2.136], "bader_charge_e": [2.66, 2.66, 2.67, 2.66]}, "spacings_between_them_A": [2.93, 2.936, 2.926], "their_changes_from_the_crystal's_percent": [-0.3, -0.1, -0.4], "each_face's_anions_and_any_foreign_ones_inside": {"top": ["4 O on 3 cations at 2.11 Å, -1.32 e", "2 O on 4 cations at 2.16 Å, -1.33 e", "1 OH on 1 cation at 2.16 Å, -0.68 e", "2 OH on 2 cations at 2.19 Å, -0.70 e", "1 OH2 on 0 cations, -0.02 e", "2 OH2 on 1 cation at 2.32 Å, +0.01 e"], "bottom": ["4 O on 3 cations at 2.11 Å, -1.31 e", "2 O on 4 cations at 2.18 Å, -1.33 e", "2 OH on 1 cation at 2.07 Å, -0.69 e", "2 OH on 2 cations at 2.21 Å, -0.70 e", "1 OH on 3 cations at 2.25 Å, -0.68 e", "1 OH2 on 1 cation at 2.31 Å, +0.02 e"]}, "cell_A": [[7.108, 0.0, 0.0], [3.538, 6.319, 0.0], [0.0, 0.0, 30.1]], "fractional_positions": {"H": "0.3629 0.0950 0.7683; 0.2674 0.1123 0.7186; 0.5915 0.8294 0.7172; 0.4825 0.2271 0.7085; 0.8269 0.7138 0.6996; 0.9584 0.2714 0.6974; 0.4670 0.4397 0.6859; 0.9712 0.0063 0.6773; 0.3140 0.7990 0.6741; 0.2457 0.9580 0.2758; 0.7601 0.9213 0.2630; 0.7446 0.3737 0.2581; 0.9819 0.5453 0.2564; 0.4990 0.4330 0.2520; 0.5614 0.7252 0.2437; 0.1055 0.8068 0.2317", "O": "0.4053 0.0729 0.7376; 0.6998 0.6975 0.7027; 0.5498 0.2845 0.6882; 0.0958 0.1576 0.6875; 0.9132 0.9287 0.6607; 0.3743 0.6721 0.6561; 0.9782 0.5420 0.6406; 0.4566 0.0051 0.6367; 0.7855 0.3386 0.6245; 0.3330 0.3747 0.6017; 0.7922 0.8553 0.5884; 0.1569 0.9553 0.5879; 0.5755 0.6354 0.5630; 0.0545 0.3368 0.5527; 0.6469 0.2222 0.5480; 0.1277 0.6774 0.5416; 0.4602 0.0193 0.5265; 0.9872 0.0483 0.5024; 0.4528 0.5424 0.4920; 0.8257 0.6370 0.4900; 0.2387 0.3167 0.4642; 0.7089 0.0240 0.4545; 0.3063 0.9093 0.4506; 0.7904 0.3616 0.4460; 0.1196 0.7060 0.4310; 0.6470 0.7309 0.4048; 0.1111 0.2267 0.3943; 0.4821 0.3228 0.3936; 0.8963 0.9973 0.3658; 0.3657 0.7126 0.3559; 0.9712 0.6012 0.3555; 0.4544 0.0402 0.3483; 0.7647 0.3968 0.3402; 0.3058 0.4041 0.3092; 0.7717 0.9193 0.2948; 0.1080 0.0365 0.2934; 0.9066 0.4905 0.2748; 0.4827 0.7835 0.2707; 0.6433 0.3163 0.2583; 0.1451 0.6856 0.2504", "Hf": "0.6584 0.6763 0.6247; 0.6469 0.1521 0.6191; 0.1360 0.2222 0.6190; 0.1194 0.7016 0.6116; 0.3218 0.3538 0.5258; 0.3066 0.8468 0.5233; 0.7991 0.9015 0.5188; 0.7878 0.3882 0.5170; 0.9792 0.0390 0.4278; 0.9682 0.5309 0.4260; 0.4598 0.5862 0.4223; 0.4471 0.0690 0.4186; 0.6202 0.2205 0.3304; 0.6496 0.7159 0.3299; 0.1109 0.2835 0.3271; 0.1163 0.7459 0.3185"}}, "notes_on_the_results": {"doubts": ["The first empty level of the film lies so near the vacuum's that it may be a state of the vacuum.", "Some of its molecules are on no cation, and can turn at little cost, so its levels and the vacuum's step are those of just one of many nearly tied arrangements."]}, "run_times": ["a crystal's r²SCAN+rVV10 relaxation in VASP, with steps from PET-MAD (12 atoms): 430 s on 8 vCPUs (AMD EPYC).", "a search of the faces with the learned potential PET-MAD, 5 runs (48 to 72 atoms): 298 to 1,450 s each on 16 vCPUs (AMD EPYC, Intel Xeon).", "a film's r²SCAN+rVV10 relaxation in VASP, with steps from PET-MAD, 6 runs (48 to 72 atoms): 459 to 1,554 s each on 16 vCPUs (AMD EPYC, Intel Xeon).", "relaxations with the learned potential PET-MAD, 4 runs (48 to 72 atoms): 29 to 128 s each on 8 vCPUs (Intel Xeon).", "a film's single points in VASP, in r²SCAN+rVV10, r²SCAN, PBEsol and the LDA, with Bader's charges by critic2, 2 runs (48 to 72 atoms): 808 to 1,101 s each on 16 vCPUs (AMD EPYC).", "a film's one-shot HSE06 single point in VASP, after one in r²SCAN+rVV10, 2 runs (48 to 72 atoms): 739 to 1,277 s each on 16 vCPUs (AMD EPYC).", "a crystal's single points in VASP, in r²SCAN+rVV10, r²SCAN, PBEsol and the LDA, with Bader's charges by critic2, 2 runs (12 atoms): 207 to 257 s each on 8 vCPUs (AMD EPYC).", "a crystal's one-shot HSE06 single point in VASP, after one in r²SCAN+rVV10, 3 runs (12 atoms): 124 to 188 s each on 8 vCPUs (AMD EPYC).", "a crystal's r²SCAN+rVV10 relaxation in VASP, with steps from PET-MAD (12 atoms): 473 s on 16 vCPUs (AMD EPYC).", "a crystal's single points in VASP, in r²SCAN+rVV10, r²SCAN, PBEsol and the LDA, with Bader's charges by critic2 (12 atoms): 176 s on 16 vCPUs (AMD EPYC).", "a film's HSE06 single point in VASP, after one in r²SCAN+rVV10 (48 atoms): 3,039 s on 32 vCPUs (Intel Xeon).", "a crystal's HSE06 single point in VASP, after one in r²SCAN+rVV10 (12 atoms): 1,121 s on 32 vCPUs (AMD EPYC).", "a molecule's r²SCAN+rVV10 relaxation in VASP, and its single points in the other functionals (3 atoms): 457 s on 16 vCPUs (AMD EPYC)."]}